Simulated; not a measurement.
{"formula": "CdGeO3", "space_group": "R-3", "property": "Seebeck coefficient against doping and temperature", "of": {"carriers": "electrons"}, "method": {"name": "Boltzmann equation at a constant relaxation time, on HSE06's bands with spin–orbit coupling, as our own script fitted them to its levels and r²SCAN's", "program": "The DFT code and BoltzTraP2 26.3.1", "known_error": "In our only tests with gaps over 1 eV in r²SCAN, on three oxides and TiCoSb, whose gaps reach 2.2 eV, it fell short of all 14 measured coefficients, typically by a third."}, "notes": ["BoltzTraP2 interpolated the bands from 366 k-points that symmetry leaves distinct, and misses further points near the edges by about 3 meV.", "Each mass is that of one parabolic band with as many electrons and the same conductivity or Seebeck coefficient.", "The values without an axis are for grains of all orientations side by side.", "While one sign of carrier conducts, the coefficient depends on how the relaxation time changes with energy, and not on its length. The second set of values has scattering in proportion to the density of states, which in doped crystals missed measurements by more, nearly always falling short, and sometimes had the wrong sign.", "The highest power factor is sought among the dopings of 10¹⁷ to 10²¹ per cm³ that give the coefficient the carriers' own sign, and leave the Fermi level within 0.5 eV of the gap.", "Doping only moves the Fermi level in the static crystal's bands, which is crude at 10²¹ per cm³. Phonon drag and polarons are left out, and whether the crystal can be so doped or so heated isn't calculated.", "The remaining notes are on the crystal's structure and ground state.", "The measured crystal that matches it was made under high pressure, and may be only metastable at normal pressure.", "A real form can lie above another if it is made at high pressure or temperature. DFT can also misrank two forms, as r²SCAN puts rutile above anatase, and hcp Co above bcc.", "The gap of an oxide of Zn, Cd, In or tetravalent Sn in r²SCAN is often half the real one."], "caution": "Some of these results are doubtful; see the notes after them.", "values": {"net_doping_per_cm3": [1e+18, 1e+19, 1e+20, 1e+21], "seebeck_coefficient_microvolt_per_K": {"300 K": [-312, -134, -35, null], "600 K": [-402, -212, -69, null], "900 K": [-455, -262, -100, null]}, "seebeck_coefficient_with_scattering_by_density_of_states_microvolt_per_K": {"300 K": [-263, -98, -19, null], "600 K": [-352, -167, -40, null], "900 K": [-404, -213, -62, null]}, "seebeck_coefficient_by_axis_microvolt_per_K": {"a": {"300 K": [-312, -134, -35, null], "600 K": [-402, -212, -69, null], "900 K": [-455, -262, -99, null]}, "c": {"300 K": [-312, -134, -35, null], "600 K": [-402, -211, -69, null], "900 K": [-455, -262, -100, null]}}, "conductivity_over_relaxation_time_1e18_per_ohm_m_s": {"300 K": [0.11, 1.1, 10, null], "600 K": [0.11, 1.1, 10, null], "900 K": [0.11, 1.1, 9.9, null]}, "conductivity_over_relaxation_time_by_axis_1e18_per_ohm_m_s": {"a": {"300 K": [0.11, 1.1, 9.9, null], "600 K": [0.11, 1.1, 9.8, null], "900 K": [0.1, 1.0, 9.7, null]}, "c": {"300 K": [0.12, 1.2, 11, null], "600 K": [0.11, 1.1, 10, null], "900 K": [0.11, 1.1, 10, null]}}, "fermi_level_above_the_conduction_band_bottom_eV": {"300 K": [-0.02, 0.06, 0.3, null], "600 K": [-0.11, 0.03, 0.29, null], "900 K": [-0.21, -0.02, 0.28, null]}, "conductivity_mass_in_electron_masses": {"300 K": [0.25, 0.25, 0.28, null], "600 K": [0.26, 0.26, 0.28, null], "900 K": [0.26, 0.27, 0.29, null]}, "seebeck_mass_in_electron_masses": {"300 K": [0.24, 0.24, 0.25, null], "600 K": [0.24, 0.25, 0.25, null], "900 K": [0.25, 0.25, 0.26, null]}, "highest_power_factor_over_relaxation_time_1e10_W_per_m_K2_s": {"300 K": 2.0, "600 K": 5.6, "900 K": 10}, "doping_at_that_power_factor_per_cm3": {"300 K": 1e+19, "600 K": 3e+19, "900 K": 5e+19}, "seebeck_coefficient_at_that_power_factor_microvolt_per_K": {"300 K": -130, "600 K": -132, "900 K": -136}, "gap_of_these_bands_eV": 3.35}, "structure": {"cell": {"a": 5.111, "c": 15.016}, "sites": [["Cd", "6c", 0, 0, 0.1336], ["Ge", "6c", 0, 0, 0.3405], ["O", "18f", 0.0103, 0.3933, 0.929]], "relaxed_in": "r²SCAN", "starting_structure": "a measured one from the Crystallography Open Database"}, "ground_state": {"method": "r²SCAN", "program": "dft", "energy_above_hull_meV_per_atom": 12, "magnetic_order": "none"}, "notes_on_the_results": {"notes": ["The bands are r²SCAN's, corrected by a fit to HSE06's own levels at 40 k-points. Near the edges the fit misses a point that is left out of it by about 6 meV, on average.", "The bands have a gap of 3.35 eV, against a gap of 2.32 eV in r²SCAN with spin–orbit coupling.", "Within 0.3 eV of their bottom, the conduction bands have minima at Γ (one valley).", "A null Seebeck coefficient at one doping is where the Fermi level would lie over 0.5 eV beyond the gap, which wasn't calculated.", "The remaining notes are on the crystal's structure and ground state.", "Another structure of this formula, one from the Materials Project in space group I4_1/a, lies 7 meV per atom below the crystal."]}, "run_times": {"this_property": ["r²SCAN+SOC single point with band energies, 7 runs (10 atoms, 98 k-points): from 5 s (bands at 10 k-points) to 14 s (bands at 103 k-points) on 16 vCPUs, summing to 68 s.", "Gaussian-process model of a hybrid's correction to the bands, 3 runs: 2 s each on 4 vCPUs (AMD EPYC), summing to 6 s.", "HSE06+SOC single point with band energies, 2 runs (10 atoms, 50 k-points, light settings): 53 s (bands at 12 k-points) and 64 s (bands at 18 k-points) on 16 vCPUs (AMD EPYC).", "BoltzTraP2, band interpolation and Boltzmann transport (10 atoms, 10 bands, 366 irreducible k-points): 10 s on 4 vCPUs (AMD EPYC).", "BoltzTraP2, band interpolation and search for valleys (10 atoms, 10 bands, 366 irreducible k-points): 5 s on 4 vCPUs (AMD EPYC).", "Together these used 51 vCPU-minutes."]}}